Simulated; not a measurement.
{"formula": "TmNiBi", "space_group": "F-43m", "property": "piezoelectric response", "method": {"name": "r²SCAN, from the Berry phases and stresses of strained cells, the Born charges and the vibrations at Γ, at 0 K", "program": "our DFT code", "known_error": "In our tests of r²SCAN on three crystals like wurtzite, d₃₃ was 2 to 20% from the measured one, and a soft crystal's coefficients, or those whose electrons' and atoms' parts largely cancel, can be much further off; none of those tests used our PAW files with 4f in the core."}, "notes": ["The coefficients are the independent ones of one domain, in Voigt's notation, with x along a and y in the plane of a and b. e is for a held strain, and d for a free crystal. Both change sign in the inverted crystal.", "The values leave out spin–orbit coupling.", "The remaining notes are on the crystal's structure and ground state.", "Tm is calculated as trivalent, with its 4f electrons held in the core, so their moment and levels are left out. Its PAW file is pslibrary's, regenerated with an added f projector that was set by agreement with VASP.", "Tm's empty 4f level may really lie below the conduction band, and narrow the gap.", "Without spin–orbit coupling, the gap in r²SCAN of a compound of Pb, Bi or Po can be far wider than the real one, as it is in PbTe and Bi₂Te₃.", "The ground state's values with spin–orbit coupling are our DFT code's without it, plus the changes that VASP finds in r²SCAN, since our DFT code can't add it with our PAW files that hold 4f electrons in the core."], "caution": "Some of these results are doubtful; see the notes after them.", "structure": {"cell": {"a": 6.37}, "sites": [["Tm", "4a", 0, 0, 0], ["Ni", "4c", 0.25, 0.25, 0.25], ["Bi", "4b", 0.5, 0.5, 0.5]], "relaxed_in": "r²SCAN", "starting_structure": "a calculated one from the Materials Project"}, "values": {"largest_longitudinal_e_C_per_m2": 0.23, "largest_longitudinal_d_pC_per_N": 2.3, "largest_shear_d_pC_per_N": 4.0, "size_of_hydrostatic_d_pC_per_N": 0.0, "largest_longitudinal_g_mV_m_per_N": 11.2, "largest_thickness_coupling_k2_percent": 0.2, "largest_shear_thickness_coupling_k2_percent": 0.4, "largest_clamped_film_e31f_C_per_m2": 0.24, "largest_harvesting_figure_GPa": 0.29, "e_C_per_m2": {"e14": 0.2}, "d_pC_per_N": {"d14": 4.0}, "elastic_constants_GPa": {"C11": 189, "C12": 45.4, "C44": 51.1}}, "ground_state": {"method": "r²SCAN", "program": "our DFT code", "energy_above_hull_meV_per_atom": 0, "magnetic_order_without_4f_moments": "none"}, "notes_on_the_results": {"notes": ["The longitudinal e is largest in size along [111], at +0.23 C/m². Of that, +0.08 comes from the electrons with the atoms held, and +0.15 from the atoms' shifts, to which the vibration at 134 cm⁻¹ (52% Tm and 47% Bi, by kinetic energy) gives +0.12.", "A plate's most nearly longitudinal thickness vibration has a coupling k² of up to 0.2%, with the plate's normal along [111]. Along it, the static permittivity with the cell held is 23.0, and the stiffness against stretching is 161 GPa. A shear thickness vibration's k² is up to 0.4%, with the normal along [110]. Its motion is along (x, y, z) = (0.00, 0.00, 1.00), with an e of 0.20 C/m² in size and a stiffness at zero field of 51.1 GPa. The static permittivity along that normal is 23.0.", "In a film that its substrate holds in the plane, the transverse coefficient e₃₁,f, which is the charge on its faces for a stretch in the plane, is up to 0.24 C/m² in size, with the film's normal along (x, y, z) = (0.40, 0.40, 0.83). With that normal, e₃₁,f is −0.24 C/m² for a stretch along (x, y, z) = (0.71, −0.71, 0.00), against −0.05 for one across that. Of the −0.24, −0.08 comes from the electrons with the atoms held, and −0.16 from the atoms' shifts, to which the vibration at 134 cm⁻¹ (52% Tm and 47% Bi, by kinetic energy) gives −0.13. The harvesting figure e₃₁,f²/ε is up to 0.29 GPa, with the normal along (x, y, z) = (0.40, 0.40, 0.83), where the film's relative permittivity is 23.1.", "In size, the largest longitudinal d is 2.3 pC/N, along [111]. The largest voltage coefficient g of a plate with electrodes on its faces, which is d over the free crystal's permittivity, both along its normal, is 11.2 mV m/N, along [111]. The largest shear coefficient of any cut is 4.0 pC/N in size, with the field along [001], and the shear in the plane normal to the field. The crystal isn't polar, so an equal pressure on all sides gives no polarisation.", "A run warned that its k-mesh is coarse for the Berry phase, since the states at two neighbouring points overlap by only 0.71. So e and the figures that follow from it may be off, by an amount that we haven't tested.", "The remaining notes are on the crystal's structure and ground state.", "The ground state's band edges weren't searched for again with spin–orbit coupling, so its gap with that may be too wide."]}, "run_times": {"this_property": ["Our DFT code, r²SCAN DFPT Γ-point phonons, permittivity and Born charges with their ground state (3 atoms, 8×8×8 k-mesh, 10×10×10 non-uniform k-mesh for the field's response in a reduced basis): 2.4 min on 4 vCPUs (AMD EPYC).", "Our DFT code, r²SCAN single point with Berry-phase polarisation, 3 runs (3 atoms, 10×10×10 k-mesh): 7 to 16 s each on 4 vCPUs (AMD EPYC), summing to 36 s.", "Together these used 12 vCPU-minutes."]}}